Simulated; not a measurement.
{"formula": "C5H7N3", "space_group": "P2_12_12_1", "property": "Bader charges", "method": {"name": "r²SCAN+rVV10, with Bader's analysis of the density", "program": "our DFT code", "known_error": "In our tests on over 100 crystals, our DFT code's and VASP's mean charges of an element differed by 0.01 e in the median, and by about 0.3 e at most, in perchlorates, where our DFT code's match a calculation with all the electrons."}, "notes": ["Sites are numbered by element in the order of the structure's list, and are given only where an element's atoms differ by 0.05 e or more.", "A Bader charge is not an oxidation state: in a salt it's usually smaller, and in an alloy it also counts how the atoms share the space.", "Our own script averages the atoms' charges, and gives any maximum of the density on a bond between two like atoms of a non-metal or metalloid to those atoms.", "The remaining notes are on the crystal's structure and ground state.", "In a crystal of molecules, the gap in r²SCAN+rVV10 was typically 35 to 45% narrower than by G₀W₀ in our tests."], "values": {"mean_charges_e": {"C": 0.39, "H": 0.28, "N": -1.3}, "charges_of_unlike_sites_e": {"C1": 0.5, "C2": 0.52, "C3": -0.04, "C4": 0.54, "C5": 0.41, "H1": 0.43, "H2": 0.06, "H3": 0.44, "H4": 0.46, "H5": 0.46, "H6": 0.05, "H7": 0.07, "N1": -1.31, "N2": -1.24, "N3": -1.35}, "mean_basin_volumes_Å3": {"C": 9.3, "H": 4.3, "N": 15.4}}, "structure": {"cell": {"a": 5.552, "b": 7.121, "c": 12.466}, "sites": [["C", "4a", 0.0335, 0.0402, 0.3589], ["C", "4a", 0.0602, 0.5478, 0.9523], ["C", "4a", 0.1213, 0.5899, 0.0571], ["C", "4a", 0.205, 0.0856, 0.9952], ["C", "4a", 0.2492, 0.9459, 0.3872], ["H", "4a", 0.0594, 0.6723, 0.6668], ["H", "4a", 0.0378, 0.1544, 0.0179], ["H", "4a", 0.0843, 0.0385, 0.7407], ["H", "4a", 0.1065, 0.0585, 0.1971], ["H", "4a", 0.1575, 0.6663, 0.2611], ["H", "4a", 0.1825, 0.5859, 0.8877], ["H", "4a", 0.2106, 0.3389, 0.5743], ["N", "4a", 0.022, 0.574, 0.2455], ["N", "4a", 0.1002, 0.1217, 0.8066], ["N", "4a", 0.1455, 0.9623, 0.5754]], "relaxed_in": "r²SCAN+rVV10", "starting_structure": "a measured one from the Crystallography Open Database"}, "ground_state": {"method": "r²SCAN+rVV10", "program": "our DFT code", "energy_above_hull_meV_per_atom": 127, "magnetic_order": "none"}, "run_times": {"this_property": ["Our DFT code, r²SCAN+rVV10 single point with Bader charges (60 atoms, 80 k-points): 18 s on 16 vCPUs (AMD EPYC)."]}}